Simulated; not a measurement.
{"formula": "Ba2YSbO6", "space_group": "Fm-3m", "property": "surface energy and band edges", "of": {"face": "(1 1 1)", "termination": "half a plane of Y, with BaO3 at 1.27 Å beneath it as cut"}, "method": {"name": "r²SCAN on a slab, with HSE06 for the band edges that are marked so", "program": "dft", "known_error": "In our tests on ten faces, ionisation energies were on average 0.4 eV off in HSE06 and 0.8 in r²SCAN, and up to 1.1 and 1.7 too low (MgO), and seven faces' affinities 0.3 and 0.4 eV off on average, and up to 0.9 and 1.2; the surface energy is untested."}, "notes": ["The band edges are the crystal's own, and leave out the face's states in the gap.", "The cut leaves half of one plane on each side, and a face that ends in a whole plane can have very different values.", "The cut breaks 19.5 Ba–O (2.98 Å) and 9.7 Y–O (2.23 Å) bonds per nm², for the two new faces together.", "The slab is bare and stoichiometric. A learned potential (PET-OMat) chose its cut and starting positions, from which r²SCAN relaxed it, with its middle held. A reconstruction may have been missed.", "The values leave out spin–orbit coupling.", "The remaining notes are on the crystal's structure and ground state.", "The gap in r²SCAN is typically 20 to 30% too narrow, by our tests."], "caution": "Some of these results are doubtful; see the notes after them.", "structure": {"cell": {"a": 8.434}, "sites": [["Ba", "8c", 0.25, 0.25, 0.25], ["Y", "4a", 0, 0, 0], ["Sb", "4b", 0.5, 0.5, 0.5], ["O", "24e", 0.2639, 0, 0]], "relaxed_in": "r²SCAN", "starting_structure": "a calculated one from the Materials Project", "slab": {"atoms": 100, "thickness_A": 24.3, "surface_cell": {"a": 5.96, "b": 10.33, "gamma": 90.0}}}, "values": {"surface_energy_J_per_m2": 1.68, "ionisation_energy_eV": 3.17, "electron_affinity_eV": -1.59, "ionisation_energy_hse06_eV": 3.81, "electron_affinity_hse06_eV": -1.92, "gap_at_face_eV": 1.75, "filled_surface_states_above_valence_top_eV": 0.24, "empty_surface_states_below_conduction_bottom_eV": 2.78, "tensile_surface_stress_averaged_over_directions_N_per_m": 0.1, "outer_atoms_move_out_from_slab_middle_A": {"Y": -0.22}}, "ground_state": {"method": "r²SCAN", "program": "dft", "energy_above_hull_meV_per_atom": 0, "magnetic_order": "none"}, "notes_on_the_results": {"notes": ["The lowest of the face's empty states lies only 1.19 eV under the vacuum level, and so may reach well outside the face."]}, "run_times": {"this_property": ["The learned potential PET-OMat, first guess at the structure, which DFT may not use (10 atoms): 12 s on 4 vCPUs (AMD EPYC).", "The learned potential PET-OMat, screening and relaxations of candidate slabs, 3 runs (at most 128 atoms): from 84 s (1 face) to 5.8 min (7 faces) on 16 vCPUs (AMD EPYC), summing to 8.6 min.", "r²SCAN single point, 5 runs (cell with vacuum): from 19 s (50 atoms, 16 k-points) to 49 s (100 atoms, 8 k-points) on 16 vCPUs (AMD EPYC), summing to 2.4 min.", "r²SCAN single point, 8 runs: from 7 s (10 atoms, 96 k-points) to 2.4 min (40 atoms, 12 k-points, cell with vacuum) on 4 vCPUs, summing to 6.7 min.", "r²SCAN relaxation in a fixed cell, 2 runs (cell with vacuum): 21 s (30 atoms, 9 k-points, 5 steps) and 2.6 min (60 atoms, 6 k-points, 7 steps) on 4 vCPUs (Intel Xeon).", "r²SCAN relaxation in a fixed cell, 4 runs (cell with vacuum): from 20 s (50 atoms, 9 k-points, 5 steps) to 65 s (100 atoms, 6 k-points, 7 steps) on 16 vCPUs (AMD EPYC), summing to 2.3 min.", "r²SCAN single point with band energies, 3 runs (cell with vacuum): from 38 s (50 atoms, 16 k-points, bands at 17 k-points) to 1.7 min (100 atoms, 8 k-points, bands at 18 k-points) on 16 vCPUs (AMD EPYC), summing to 3.3 min.", "r²SCAN single point with band energies (10 atoms, 4×4×4 k-mesh, bands at 1 k-point): 8 s on 4 vCPUs (AMD EPYC).", "HSE06 single point with band energies (10 atoms, 4×4×4 k-mesh, bands at 1 k-point): 12 s on 16 vCPUs (Intel Xeon).", "HSE06 single point, 3 runs (cell with vacuum): from 2.5 min (30 atoms, 9 k-points) to 37 min (60 atoms, 6 k-points) on 16 vCPUs (AMD EPYC), summing to 48 min.", "Together these used 18 vCPU-hours.", "These runs were for 3 cuts of its faces together."]}}